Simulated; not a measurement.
{"formula": "BaZnSbI", "space_group": "R-3m", "property": "band gap", "method": {"name": "HSE06, without phonons or spin–orbit coupling, but for the values that name the coupling", "program": "dft", "known_error": "In our tests on 27 semiconductors to which it gave under 1 eV, HSE06 missed the measured gap by 0.2 eV on average."}, "notes": ["The change that spin–orbit coupling makes to the gap is from HSE06 made self-consistent with it.", "The gap with the coupling is the one to compare with measurement.", "In our tests on 16 gaps under 4 eV, HSE06 with the coupling was 0.2 eV narrower than measured on average, and it can be 1 eV narrower in an ionic crystal.", "Coordinates of k are in the reciprocal axes of the conventional cell."], "caution": "Some of these results are doubtful; see the notes after them.", "structure": {"cell": {"a": 4.649, "c": 46.088}, "sites": [["Ba", "6c", 0, 0, 0.0856], ["Zn", "6c", 0, 0, 0.3103], ["Sb", "6c", 0, 0, 0.3705], ["I", "6c", 0, 0, 0.203]], "relaxed_in": "r²SCAN+rVV10", "starting_structure": "a calculated one from the Alexandria database"}, "values": {"band_gap_eV": 0.37, "gap_type": "direct", "valence_top_at": "zone-boundary point k = (0, 0, 1.5)", "conduction_bottom_at": "zone-boundary point k = (0, 0, 1.5)", "least_direct_gap_eV": 0.37, "band_gap_with_spin_orbit_eV": 0.15, "gap_type_with_spin_orbit": "indirect, but nearly direct", "least_direct_gap_with_spin_orbit_eV": 0.17}, "ground_state": {"method": "r²SCAN+rVV10", "program": "dft", "energy_above_hull_meV_per_atom": 101, "band_gap_eV": 0.0, "band_gap_with_spin_orbit_eV": 0.0, "magnetic_order": "none"}, "notes_on_the_results": {"notes": ["The valence bands are as high at Γ, to within 0.01 eV.", "In so narrow a gap the coupling may have inverted the bands, which this calculation doesn't check.", "The remaining notes are on the crystal's structure and ground state.", "The ground state's bands, in r²SCAN+rVV10, touch or overlap only slightly, and that functional can close a real gap."]}, "run_times": {"this_property": ["HSE06 single point with band energies, 4 runs (8 atoms): from 12 s (49 k-points, bands at 3 k-points) to 39 s (64 k-points, bands at 3 k-points) on 16 vCPUs, summing to 94 s.", "HSE06+SOC single point with band energies, 2 runs (8 atoms, 49 k-points, bands at 3 k-points): 2.0 to 6.5 min each on 32 vCPUs (Intel Xeon).", "Together these used 5.0 vCPU-hours."]}}